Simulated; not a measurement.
{"formula": "ScNiCuSn", "space_group": "F-43m", "property": "optical response and colour of a metal", "method": {"name": "r²SCAN", "program": "dft", "known_error": "In our tests on 21 metals, its reflectance near 633 nm missed the measured one by 4 percentage points in the median, but by 19 to 28 in copper, TiN and AuAl₂, and in an earlier test by 38 in VN."}, "notes": ["The spectrum is that of independent particles, without local fields or spin–orbit coupling. The free electrons' damping isn't calculated, but taken as 0.1 eV. The transitions between bands are smeared by 0.1 eV, and their lifetimes, which would smooth peaks and dips, are left out.", "A reflectance is a flat surface's at normal incidence, and the colour is that of its mirror reflection in daylight. They and ε are means over polarisations. The film is free-standing and has that mean ε, and the sunlight is AM1.5G. The sphere is far smaller than the wavelength, and a value for a range is a mean over photon energy. The dip is the lowest clear local minimum from 390 to 750 nm, and its place is only rough.", "r²SCAN puts the filled d bands of Cu too high, so any transitions from them begin too low, in a true metal by some tenths of an eV.", "The lowest plasmon is taken as the first energy at which ε₁ rises through zero with an ε₂ under 2, or under 5 if that zero is sharp. The strongest peak of energy loss can lie far higher. Over 8 eV ε₁ often grazes zero, so the plasmon can be many eV wide, and another zero could have counted. Its energy hasn't been tested against measurement."], "structure": {"cell": {"a": 6.281}, "sites": [["Sc", "4a", 0, 0, 0], ["Ni", "4c", 0.25, 0.25, 0.25], ["Cu", "4d", 0.75, 0.75, 0.75], ["Sn", "4b", 0.5, 0.5, 0.5]], "relaxed_in": "r²SCAN", "starting_structure": "a calculated one from the Open Quantum Materials Database"}, "values": {"unscreened_plasma_energy_of_free_electrons_eV": 3.8, "lowest_plasmon_eV": 14.3, "interband_onset_eV": null, "reflectance_percent": {"450 nm": 43, "550 nm": 46, "633 nm": 56, "650 nm": 55}, "permittivity_at_633_nm": {"ε1": 1.8, "ε2": 25}, "dip_in_reflectance": {"wavelength_nm": 480, "reflectance_percent": 42}, "interband_ε2": {"0.5 eV": 21, "0.75 eV": 21, "1 eV": 15, "1.25 eV": 28, "1.5 eV": 24, "2 eV": 23, "3 eV": 14, "5 eV": 11}, "colour_CIELAB": {"L*": 75, "a*": 6, "b*": 6, "C*": 9}, "sunlight_absorbed_by_an_opaque_piece_percent": 49, "daylight_through_a_10_nm_film_percent": 28, "absorption_of_a_small_sphere_in_water_um2_per_um3": {"400 to 700 nm": 14, "700 to 1350 nm": 4.6}, "mean_interband_ε2_from_800_to_2500_nm": 23}, "ground_state": {"method": "r²SCAN", "program": "dft", "energy_above_hull_meV_per_atom": 59, "magnetic_order": "none"}, "notes_on_the_results": {"notes": ["The mean ε₁ first rises through zero at 0.79 eV, but with an ε₂ of 22 that is too damped to count as a plasmon. The lowest zero that is sharp, or has little loss, is the plasmon at 14.30 eV.", "Up to 8 eV, the mean ε₂ of the transitions between bands has local peaks of 27 at 0.6 eV, 28 at 1.3 eV and 17 at 4.0 eV. It is already over 1 at 0.3 eV, the lowest energy that is looked at, so no onset is given. A clear window, in which it stays under 1 just above the plasmon, is looked for only where the plasmon lies under 5 eV.", "The absorption of a small sphere of it in water has no strong, clear peak between 0.5 and 5 eV, but rises to 48 μm² per μm³ by 5 eV. The sphere's plasmon needs ε₁ near −3.5 and a small ε₂."]}, "run_times": {"this_property": ["r²SCAN single point with independent-particle optics (4 atoms, 1,024 k-points, 62 bands, k·p interpolation between the k-points): 28 s on 4 vCPUs (AMD EPYC)."]}}